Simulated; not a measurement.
{"formula": "Y3Mg3PdAg2", "space_group": "P-62m", "property": "optical response and colour of a metal", "method": {"name": "r²SCAN", "program": "dft", "known_error": "In our tests on 21 metals, its reflectance near 633 nm missed the measured one by 4 percentage points in the median, but by 19 to 28 in copper, TiN and AuAl₂, and in an earlier test by 38 in VN."}, "notes": ["The spectrum is that of independent particles, without local fields or spin–orbit coupling. The free electrons' damping isn't calculated, but taken as 0.1 eV. The transitions between bands are smeared by 0.1 eV, and their lifetimes, which would smooth peaks and dips, are left out.", "A reflectance is a flat surface's at normal incidence, and the colour is that of its mirror reflection in daylight. They and ε are means over polarisations. The film is free-standing and has that mean ε, and the sunlight is AM1.5G. The sphere is far smaller than the wavelength, and a value for a range is a mean over photon energy.", "r²SCAN puts the filled d bands of Ag too high, so any transitions from them begin too low, in a true metal by some tenths of an eV.", "The lowest plasmon is taken as the first energy at which ε₁ rises through zero with an ε₂ under 2, or under 5 if that zero is sharp. The strongest peak of energy loss can lie far higher. Over 8 eV ε₁ often grazes zero, so the plasmon can be many eV wide, and another zero could have counted. Its energy hasn't been tested against measurement."], "structure": {"cell": {"a": 7.563, "c": 4.167}, "sites": [["Y", "3f", 0.4061, 0, 0], ["Mg", "3g", 0.7617, 0, 0.5], ["Pd", "1a", 0, 0, 0], ["Ag", "2d", "1/3", "2/3", 0.5]], "relaxed_in": "r²SCAN", "starting_structure": "a calculated one from the Open Quantum Materials Database"}, "values": {"unscreened_plasma_energy_of_free_electrons_eV": 3.69, "least_unscreened_plasma_energy_over_polarisations_eV": 3.01, "polarisation_of_plasmon_and_onset": "along c", "lowest_plasmon_eV": 10.9, "interband_onset_eV": null, "reflectance_percent": {"450 nm": 48, "550 nm": 66, "633 nm": 67, "650 nm": 67}, "permittivity_at_633_nm": {"ε1": -11, "ε2": 15}, "interband_ε2": {"0.5 eV": 96, "0.75 eV": 51, "1 eV": 29, "1.25 eV": 16, "1.5 eV": 17, "2 eV": 14, "3 eV": 7.3, "5 eV": 5.4}, "plasmonic_quality_−ε1/ε2_at_633_nm": 0.73, "colour_CIELAB": {"L*": 84, "a*": -3, "b*": 15, "C*": 15}, "sunlight_absorbed_by_an_opaque_piece_percent": 34, "daylight_through_a_10_nm_film_percent": 37, "width_of_hyperbolic_range_eV": 0.0, "absorption_of_a_small_sphere_in_water_um2_per_um3": {"400 to 700 nm": 29, "700 to 1350 nm": 5.9}, "mean_interband_ε2_from_800_to_2500_nm": 36}, "ground_state": {"method": "r²SCAN", "program": "dft", "energy_above_hull_meV_per_atom": 12, "magnetic_order": "none"}, "notes_on_the_results": {"notes": ["The free electrons' plasma energy is 3.69 eV (3.0 across c and 4.8 along c). The plasmon is given for light polarised along c, where the crystal conducts best. That polarisation's ε₁ first rises through zero at 4.95 eV, but with an ε₂ of 4.7 that is too damped to count as a plasmon. With such a loss a zero counts only if its width is under a fifth of its energy, and this one's width is more than that energy. The lowest zero that is sharp, or has little loss, is the plasmon at 10.90 eV.", "Up to 8 eV, the mean ε₂ of the transitions between bands has local peaks of 20 at 1.7 eV and 5.9 at 5.7 eV. For light polarised along c, the ε₂ of the transitions between bands is already over 1 at 0.3 eV, the lowest energy that is looked at, so no onset is given. A clear window, in which it stays under 1 just above the plasmon, is looked for only where the plasmon lies under 5 eV.", "At 633 nm, depending on the polarisation, it reflects 66% across c and 69% along c, a contrast of 3 points.", "Between 0.5 and 5 eV, a small sphere of it in water absorbs with its most prominent peak at 3.79 eV, where its cross-section for each volume is 79 μm² per μm³ and ε is −2.2 + 4.4i for the polarisation that absorbs most. The sphere's plasmon needs ε₁ near −3.5 and a small ε₂.", "From 4.27 eV to 4.95 eV, ε₁ is negative for one polarisation and positive for another, and that is the widest of several such stretches. But to count as hyperbolic it has to be larger in size than ε₂ in both, and no such range is 0.05 eV wide. Within that stretch it comes nearest at 4.86 eV, where ε is 0.32 + 4.9i across c and −0.32 + 4.4i along c."]}, "run_times": {"this_property": ["r²SCAN single point with independent-particle optics (9 atoms, 396 k-points, 141 bands, k·p interpolation between the k-points): 89 s on 4 vCPUs (AMD EPYC)."]}}